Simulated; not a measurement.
{"formula": "GeV2O4F2", "space_group": "Pnma", "property": "effective masses", "method": {"name": "r²SCAN+U without spin–orbit coupling or phonons, as the bare bands' conductivity masses, averaged over each edge's carriers at 300 K", "program": "The DFT code and BoltzTraP2 26.3.1"}, "notes": ["A carrier's mass is the harmonic mean over directions.", "The distance to the next band is the least at one k-point, among the states within 0.1 eV of the edge.", "The moments are held in their order, which a real crystal may have lost at 300 K. Another order, even of nearly the same energy, can halve or double a heavy mass.", "These masses can depend strongly on the U, and with the same U two codes differed by a quarter in one of our tests. Real carriers in such a crystal may hop as small polarons, which are left out.", "The remaining notes are on the crystal's structure and ground state.", "In our tests on oxides, the gap in r²SCAN with a U missed measured ones by 0.5 eV on average, and was about as often too wide as too narrow.", "r²SCAN+U can choose the wrong magnetic order, or give one to a crystal that really has none."], "caution": "Some of these results are doubtful; see the notes after them.", "structure": {"cell": {"a": 9.4, "b": 8.972, "c": 4.9}, "sites": [["Ge", "4c", 0.058, 0.25, 0.102], ["V", "8d", 0.1302, 0.5849, 0.4106], ["O", "4c", 0.2418, 0.25, 0.0528], ["O", "4c", 0.4662, 0.25, 0.7136], ["O", "8d", 0.0048, 0.0909, 0.2871], ["F", "8d", 0.2523, 0.5633, 0.0891]], "relaxed_in": "r²SCAN+U (U = 1 eV on V)", "starting_structure": "a measured one from the Crystallography Open Database"}, "values": {"electron_mass_mₑ": 15, "electron_masses_by_direction_mₑ": {"along c": 8.9, "along a": 23, "along b": 25}, "electron_density_of_states_mass_mₑ": 10, "effective_density_of_conduction_states_at_300_K_per_cm3": 8.4e+20, "conduction_bottom_at": "Γ", "distance_to_the_next_conduction_band_of_its_spin_eV": 0.0, "hole_mass_mₑ": 14, "hole_masses_by_direction_mₑ": {"along c": 12, "along a": 13, "along b": 18}, "hole_density_of_states_mass_mₑ": 11, "effective_density_of_valence_states_at_300_K_per_cm3": 8.6e+20, "valence_top_at": "Γ", "distance_to_the_next_valence_band_of_its_spin_eV": 0.0}, "ground_state": {"method": "r²SCAN+U", "program": "dft", "energy_above_hull_meV_per_atom": 0, "magnetic_order": "antiferromagnetic"}, "notes_on_the_results": {"notes": ["The gap of these bands, 1.48 eV, is well under HSE06's, 3.14, but HSE06 can overstate the gaps of such compounds, so either may be the nearer."], "on_the_method": {"known_error": "We have no test on magnets or on bands as narrow as its electrons' and holes', whose masses depend strongly on the functional and the U, and whose real carriers often hop as small polarons."}}, "run_times": {"this_property": ["r²SCAN+U single point with band energies, 5 runs (36 atoms, 96 k-points, spin-polarised): from 55 s (bands at 10 k-points) to 5.3 min (bands at 320 k-points) on 16 vCPUs (AMD EPYC), summing to 15 min.", "BoltzTraP2, band interpolation and Boltzmann transport (36 atoms, 24 bands, 131 irreducible k-points): 7 s on 4 vCPUs (AMD EPYC).", "Together these used 4.0 vCPU-hours."]}}